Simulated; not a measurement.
{"material": "amorphous Sb₄₈Ge₂₂Te₃₀", "family": "selector and phase-change alloys", "design": {"base": "Sb", "second": "Te", "second_percent": 30, "third": "Ge", "third_percent": 22, "fourth": null, "fourth_percent": 0}, "nominal_atomic_percent": {"Ge": 22.0, "Sb": 48.0, "Te": 30.0}, "method": "One cell of this glass, which learned potentials quenched from the melt and DFT then relaxed. One cell's values scatter about the glass's. The melts were cooled under a load, which was chosen to bring six trial glasses near their measured densities. So fast a quench leaves more disorder than a real glass has, and the composition may really crystallise or unmix. The cells were relaxed in r²SCAN+rVV10 at one k-point, without spin, first by VASP and then more tightly by our DFT code, which moved this cell's atoms by up to 0.88 Å. The density, the neighbours, the spectrum and HSE06's levels are our DFT code's, of the cells as it left them. The moduli, the formation energy and any dielectric constant are VASP's, of the cells as VASP had left them. A cell counts as relaxed if no force is over 0.15 eV/Å. A learned potential proposes how the ions follow a strain or a field, and directions in which it slides are pinned. That can leave one cell's modulus a fifth too high. The moduli are Voigt's averages, an upper bound. Neighbours are counted within 0.4 Å of the sum of their covalent radii but not across four-membered rings, and their means are over the atoms. The mean bond length averages each kind of bond's median. The formation energy is from the elements' crystals and molecules, whose runs had their own cutoff and k-meshes, with no correction. The electrons' responses are plain r²SCAN's. The spectrum is our DFT code's, of independent electrons on a 2×2×2 mesh, with the empty bands raised by HSE06's shift. Tauc's line is fitted where α is 100,000 to 400,000 per cm. The index is at 1550 nm, from that spectrum alone. The index leaves out the defects' absorption, below the Tauc gap or under 0.25 eV in r²SCAN. A nearly gapless cell's index can be a fifth from the others'. In plain r²SCAN this cell's gap is 0.35 eV at Γ, but it has none on the spectrum's mesh, so a gap at Γ overstates its band gap.", "check_against_measurements": {"summary": "Against measurements on chalcogenide films and glasses, this method's mean error, and its root-mean-square error in a change, were: density 3% low and 4% (32 cases, and 1 with no value); Young's modulus 14% low and 20% (32 cases); index 7% high and 11% (18 cases); dielectric constant κ 4% high and 24% (8 cases, and 2 with no value); Tauc gap 22% low and 29% (27 cases). Over amorphous materials of all sorts, they were 1% high and 2% for 50 bond lengths, and 1% high and 13% for 53 coordination numbers. Between like materials the Tauc gap did no better than predicting no change. There were too few cases to judge dielectric constant κ. No formation energy or thermal conductivity was compared. The check didn't have our DFT code's relaxation, spectra and levels, so the errors with those are untested.", "properties": {"density": {"bar": "met", "least_change_taken_as_resolved": "10%"}, "Young's modulus": {"bar": "missed, with an error in a change of 20%, against a bar of 13% and 44% for predicting no change", "least_change_taken_as_resolved": "22%"}, "refractive index": {"bar": "missed, with an error in a change of 11%, against a bar of 3.5% and 22% for predicting no change", "least_change_taken_as_resolved": "13%"}, "mean bond length": {"bar": "missed, with an error in a change of 2.7% among films, against a bar of 2% and 22% for predicting no change", "least_change_taken_as_resolved": "4%"}, "mean coordination number": {"bar": "missed, with an error in a change of 13% (15% among films), against a bar of 10% and 69% for predicting no change", "least_change_taken_as_resolved": "17%"}}, "failed": {"Tauc gap, between like materials": "an error in a change of 29%, against a bar of 9% and 24% for predicting no change"}}, "atoms_in_the_cell": {"Ge": 22, "Sb": 48, "Te": 30}, "density_g_per_cm3": 5.948, "youngs_modulus_gpa": null, "mean_coordination": 2.98, "mean_bond_length_angstrom": 2.792, "formation_energy_ev_per_atom": 0.101, "refractive_index": 5.833, "bulk_modulus_gpa": null, "shear_modulus_gpa": null, "hse06_gap_between_levels_at_gamma_ev": 0.511, "failures": ["It gave no response to a field. As VASP had left it, its gap in r²SCAN is under 0.25 eV, which is too narrow for a finite field."], "structure_from_the_learned_potential": {"cubic_cell_side_angstrom": 14.547, "positions_angstrom": {"Ge": [[1.237, 12.591, 9.543], [6.348, 7.608, 9.434], [11.135, 1.188, 9.326], [10.574, 10.789, 12.109], [14.243, 11.075, 10.798], [8.398, 13.789, 11.787], [2.438, 10.444, 13.638], [0.035, 10.383, 13.119], [6.918, 1.836, 14.471], [3.41, 2.978, 9.825], [4.622, 9.028, 4.088], [5.167, 12.554, 13.344], [12.954, 10.604, 7.592], [4.442, 9.454, 6.555], [0.392, 12.486, 2.1], [0.456, 1.647, 2.073], [9.814, 14.087, 13.871], [1.838, 14.266, 1.187], [3.641, 3.906, 13.58], [0.408, 6.65, 10.748], [6.984, 8.49, 3.394], [11.179, 8.527, 11.271]], "Sb": [[4.386, 6.873, 11.164], [8.182, 0.032, 1.404], [10.721, 11.642, 0.117], [9.71, 2.833, 11.632], [1.049, 2.376, 8.214], [0.785, 7.808, 5.303], [3.748, 9.813, 1.575], [12.665, 9.059, 5.557], [10.42, 3.327, 1.006], [13.737, 4.158, 10.577], [11.474, 6.67, 6.6], [13.266, 12.723, 4.129], [0.028, 3.823, 13.332], [13.63, 6.143, 2.758], [8.165, 2.301, 4.07], [11.521, 1.613, 13.519], [10.184, 0.125, 5.304], [7.167, 10.196, 9.53], [5.488, 11.692, 7.549], [5.99, 7.294, 6.841], [6.585, 0.711, 5.879], [6.357, 8.581, 13.751], [8.795, 7.23, 12.687], [4.035, 0.026, 2.719], [7.815, 10.016, 1.298], [8.726, 4.267, 6.085], [2.532, 13.163, 13.257], [1.431, 10.29, 3.176], [12.158, 5.513, 0.215], [13.445, 8.875, 9.542], [7.919, 11.204, 12.178], [2.963, 6.991, 1.545], [11.526, 10.375, 3.323], [13.331, 2.446, 6.059], [3.842, 12.374, 10.208], [6.098, 12.525, 1.45], [8.053, 4.172, 13.648], [7.672, 6.107, 2.357], [4.122, 1.979, 5.079], [5.52, 6.085, 0.411], [11.371, 14.314, 2.743], [6.38, 12.493, 4.703], [10.743, 12.026, 8.132], [1.996, 9.046, 7.699], [2.701, 0.329, 6.934], [7.33, 3.416, 8.439], [12.376, 14.502, 7.18], [12.529, 2.352, 2.901]], "Te": [[0.707, 11.828, 7.044], [11.032, 5.854, 3.943], [4.784, 2.579, 1.168], [8.646, 14.507, 9.262], [4.728, 4.015, 7.553], [9.451, 11.925, 5.336], [1.602, 3.931, 2.029], [8.278, 8.652, 5.67], [14.166, 5.775, 6.971], [2.093, 1.989, 12.556], [0.063, 0.375, 9.926], [10.941, 3.504, 7.876], [11.275, 5.179, 11.549], [5.461, 4.066, 11.531], [1.836, 6.078, 13.033], [0.679, 0.694, 4.568], [4.539, 0.573, 9.172], [9.763, 9.36, 8.781], [12.007, 12.644, 10.855], [2.85, 9.631, 11.126], [10.161, 7.662, 0.597], [2.499, 6.253, 9.024], [6.256, 4.518, 4.225], [13.275, 8.121, 13.074], [6.059, 0.385, 12.376], [13.504, 12.473, 14.356], [3.458, 12.421, 4.634], [3.58, 6.585, 4.299], [8.366, 5.986, 9.561], [13.697, 8.949, 1.865]]}}, "structure_relaxed_by_dft": {"cubic_cell_side_angstrom": 14.654, "positions_angstrom": {"Ge": [[1.441, 12.693, 9.512], [6.472, 7.919, 9.543], [11.258, 1.105, 9.382], [10.268, 11.213, 12.247], [0.555, 10.779, 10.821], [8.308, 14.07, 11.759], [2.298, 10.618, 13.957], [14.568, 10.502, 13.192], [6.977, 1.872, 14.644], [3.276, 3.125, 10.006], [4.549, 9.159, 4.174], [5.186, 12.733, 13.555], [13.329, 10.559, 7.613], [4.464, 9.589, 6.663], [0.239, 12.496, 2.006], [0.474, 1.634, 2.043], [9.775, 14.334, 13.913], [1.83, 14.278, 1.254], [3.429, 3.968, 13.967], [0.561, 6.597, 10.587], [6.925, 8.512, 3.498], [10.649, 8.881, 11.781]], "Sb": [[4.502, 6.851, 11.22], [8.254, 0.054, 1.441], [10.724, 11.934, 0.121], [9.936, 2.915, 11.642], [0.949, 2.279, 8.216], [0.885, 7.864, 5.282], [3.689, 9.906, 1.613], [12.792, 9.051, 5.555], [10.4, 3.395, 0.972], [13.866, 4.235, 10.359], [11.71, 6.603, 6.729], [13.31, 12.757, 4.118], [14.613, 3.865, 13.145], [13.545, 6.077, 2.803], [8.298, 2.33, 4.281], [11.628, 1.652, 13.68], [10.192, 14.641, 5.445], [7.646, 10.398, 9.203], [5.518, 11.804, 7.752], [5.927, 7.382, 7.013], [6.562, 0.656, 5.87], [6.594, 8.797, 14.008], [8.888, 7.204, 12.999], [4.094, 14.627, 2.692], [7.986, 10.097, 1.562], [8.777, 4.241, 6.365], [2.525, 13.319, 13.476], [1.238, 10.21, 3.044], [12.153, 5.596, 0.251], [13.772, 8.855, 9.65], [7.618, 11.481, 11.917], [3.097, 7.038, 1.609], [11.428, 10.504, 3.494], [13.461, 2.28, 6.019], [4.074, 12.777, 10.185], [6.246, 12.572, 1.56], [8.171, 4.086, 13.637], [7.598, 6.116, 2.413], [4.121, 1.928, 4.997], [5.59, 6.238, 0.374], [11.406, 14.428, 2.84], [6.287, 12.527, 4.793], [11.047, 11.742, 8.365], [2.01, 9.161, 7.65], [2.743, 0.345, 6.942], [7.313, 3.582, 8.837], [12.483, 14.472, 7.21], [12.656, 2.337, 2.776]], "Te": [[0.84, 11.948, 6.983], [11.034, 5.841, 4.094], [4.849, 2.642, 1.253], [8.728, 0.054, 9.214], [4.792, 3.944, 7.627], [9.532, 11.862, 5.331], [1.534, 3.996, 1.659], [8.26, 8.551, 5.79], [14.426, 5.744, 6.915], [2.061, 2.016, 12.647], [0.047, 0.221, 9.971], [11.108, 3.441, 7.879], [11.463, 5.317, 11.482], [5.365, 4.145, 11.582], [1.536, 6.278, 13.097], [0.751, 0.626, 4.532], [4.612, 0.79, 9.195], [10.526, 8.911, 9.155], [12.044, 12.607, 10.905], [2.976, 9.822, 11.508], [10.305, 7.751, 0.736], [2.702, 6.301, 9.025], [6.319, 4.521, 4.326], [13.055, 8.31, 12.727], [5.966, 0.498, 12.587], [13.484, 12.682, 14.311], [3.458, 12.436, 4.494], [3.663, 6.597, 4.366], [8.414, 6.163, 9.627], [13.805, 8.808, 1.698]]}}, "structure_as_vasp_had_left_it": {"cubic_cell_side_angstrom": 14.658, "positions_angstrom": {"Ge": [[1.235, 12.774, 9.537], [6.417, 7.911, 9.52], [11.257, 1.197, 9.352], [10.641, 10.923, 12.159], [14.436, 11.201, 10.817], [8.472, 13.94, 11.777], [2.534, 10.597, 13.741], [0.124, 10.562, 13.169], [7.024, 1.849, 14.585], [3.296, 3.179, 10.005], [4.406, 9.105, 4.189], [5.413, 12.605, 13.635], [13.117, 10.592, 7.577], [4.326, 9.562, 6.701], [0.306, 12.492, 2.082], [0.513, 1.527, 2.077], [9.921, 14.243, 13.902], [1.912, 14.233, 1.225], [3.685, 3.928, 13.702], [0.452, 6.823, 10.942], [6.814, 8.542, 3.513], [11.265, 8.633, 11.411]], "Sb": [[4.426, 7.108, 11.251], [8.342, 0.034, 1.384], [10.891, 11.813, 0.038], [9.866, 2.836, 11.649], [0.968, 2.429, 8.152], [0.84, 7.776, 5.317], [3.645, 9.786, 1.584], [12.754, 9.032, 5.524], [10.449, 3.405, 0.947], [13.923, 4.345, 10.621], [11.59, 6.662, 6.666], [13.3, 12.743, 4.15], [0.04, 3.909, 13.387], [13.621, 6.086, 2.715], [8.273, 2.254, 4.215], [11.678, 1.663, 13.646], [10.218, 0.067, 5.437], [7.518, 10.394, 9.309], [5.305, 11.797, 7.815], [5.915, 7.399, 6.983], [6.527, 0.718, 5.942], [6.539, 8.703, 13.97], [8.93, 7.245, 12.918], [4.155, 14.64, 2.704], [7.934, 10.024, 1.54], [8.767, 4.248, 6.227], [2.78, 13.318, 13.435], [1.237, 10.172, 3.086], [12.2, 5.594, 0.148], [13.633, 8.953, 9.629], [7.948, 11.306, 12.055], [2.987, 6.928, 1.696], [11.365, 10.489, 3.51], [13.488, 2.305, 5.929], [3.847, 12.829, 10.239], [6.298, 12.602, 1.615], [8.224, 4.159, 13.662], [7.534, 6.171, 2.426], [4.084, 1.951, 4.999], [5.503, 6.187, 0.411], [11.407, 14.406, 2.827], [6.196, 12.549, 5.033], [10.905, 11.953, 8.189], [1.876, 9.08, 7.738], [2.714, 0.386, 6.982], [7.329, 3.566, 8.681], [12.531, 14.534, 7.248], [12.702, 2.305, 2.728]], "Te": [[0.715, 11.904, 7.035], [11.09, 5.829, 3.99], [4.826, 2.571, 1.148], [8.762, 14.645, 9.226], [4.745, 4.121, 7.694], [9.47, 11.939, 5.412], [1.651, 3.83, 1.95], [8.223, 8.68, 5.75], [14.284, 5.732, 6.968], [2.052, 2.018, 12.663], [0.01, 0.427, 9.936], [11.118, 3.451, 7.8], [11.374, 5.248, 11.467], [5.41, 4.174, 11.57], [1.894, 6.154, 13.232], [0.723, 0.495, 4.57], [4.591, 0.825, 9.206], [10.152, 9.161, 8.943], [12.15, 12.707, 10.858], [2.981, 9.838, 11.226], [10.303, 7.732, 0.656], [2.554, 6.374, 9.175], [6.291, 4.484, 4.284], [13.504, 8.225, 13.099], [6.131, 0.351, 12.539], [13.61, 12.684, 14.393], [3.412, 12.454, 4.477], [3.588, 6.516, 4.499], [8.355, 6.138, 9.634], [13.648, 8.926, 1.826]]}}, "notes_on_the_results": {"why_null": "Values of youngs_modulus_gpa, bulk_modulus_gpa and shear_modulus_gpa that aren't known to be sound are left out."}, "run_times": ["melt and quench on a learned NEP in LAMMPS, and an anneal on PET-MAD-S 1.6, 6 runs (100 atoms): 1,079 to 1,379 s each on 4 vCPUs (AMD EPYC).", "r²SCAN+rVV10 relaxation in our DFT code, 6 runs (100 atoms): 69 to 181 s each on 8 vCPUs (AMD EPYC).", "r²SCAN optical spectrum and HSE06 levels in our DFT code, 6 runs (100 atoms): 110 to 136 s each on 16 vCPUs (AMD EPYC)."]}